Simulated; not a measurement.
{"formula": "SrGeAs2", "space_group": "I-42d", "property": "effective masses", "method": {"name": "r²SCAN+rVV10 without spin–orbit coupling or phonons, as the bare bands' conductivity masses, averaged over each edge's carriers at 300 K", "program": "The DFT code and BoltzTraP2 26.3.1", "known_error": "In our tests against HSE06 with spin–orbit coupling, r²SCAN's mean masses were 8% off for the electrons of 12 semiconductors and 13% off for the holes of nine, which were mostly too light."}, "notes": ["A carrier's mass is the harmonic mean over directions.", "The distance to the next band is the least at one k-point, among the states within 0.1 eV of the edge.", "Coordinates of k are in the reciprocal axes of the conventional cell."], "caution": "The crystal's structure or ground state is in some doubt; see the notes after the results.", "values": {"electron_mass_mₑ": 0.4, "electron_masses_by_direction_mₑ": {"in the ab plane": 0.37, "along c": 0.45}, "electron_density_of_states_mass_mₑ": 0.95, "effective_density_of_conduction_states_at_300_K_per_cm3": 2.3e+19, "conduction_bottom_at": "near k = (0.67, 0, 0)", "distance_to_the_next_conduction_band_eV": 0.47, "hole_mass_mₑ": 0.26, "hole_masses_by_direction_mₑ": {"in the ab plane": 0.49, "along c": 0.13}, "hole_density_of_states_mass_mₑ": 0.3, "effective_density_of_valence_states_at_300_K_per_cm3": 4.2e+18, "valence_top_at": "Γ", "distance_to_the_next_valence_band_eV": 1.55}, "structure": {"cell": {"a": 7.201, "c": 8.122}, "sites": [["Sr", "4a", 0, 0, 0], ["Ge", "4b", 0, 0, 0.5], ["As", "8d", 0.3276, 0.25, 0.125]], "relaxed_in": "r²SCAN+rVV10", "starting_structure": "a calculated one from the Alexandria database"}, "ground_state": {"method": "r²SCAN+rVV10", "program": "dft", "energy_above_hull_meV_per_atom": 75, "magnetic_order": "none"}, "notes_on_the_results": {"notes": ["The remaining notes are on the crystal's structure and ground state.", "In r²SCAN+rVV10, a gap as narrow as this crystal's is often half the real one, or less."]}, "run_times": {"this_property": ["r²SCAN+rVV10 single point with band energies (8 atoms, 5×5×5 k-mesh, bands at 36 k-points): 18 s on 4 vCPUs (AMD EPYC).", "r²SCAN+rVV10 single point with band energies, 5 runs (8 atoms, 5×5×5 k-mesh): from 10 s (bands at 244 k-points) to 16 s (bands at 320 k-points) on 16 vCPUs (AMD EPYC), summing to 64 s.", "BoltzTraP2, band interpolation and Boltzmann transport (8 atoms, 3 bands, 601 irreducible k-points): 15 s on 4 vCPUs (AMD EPYC).", "Together these used 19 vCPU-minutes."]}}